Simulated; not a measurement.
{"formula": "ZrGeTe3Se", "space_group": "Cmc2_1", "property": "band gap", "method": {"name": "HSE06, without phonons or spin–orbit coupling, but for the values that name the coupling", "program": "dft", "known_error": "In our tests on 27 semiconductors to which it gave under 1 eV, HSE06 missed the measured gap by 0.2 eV on average."}, "notes": ["The change that spin–orbit coupling makes to the gap is from HSE06 made self-consistent with it.", "In our tests on 16 gaps under 4 eV, HSE06 with the coupling was 0.2 eV narrower than measured on average, and it can be 1 eV narrower in an ionic crystal.", "Coordinates of k are in the reciprocal axes of the conventional cell."], "structure": {"cell": {"a": 3.947, "b": 16.001, "c": 11.022}, "sites": [["Zr", "4a", 0, 0.1534, 0], ["Ge", "4a", 0, 0.2734, 0.1912], ["Te", "4a", 0, 0.1165, 0.7265], ["Te", "4a", 0, 0.2179, 0.4217], ["Te", "4a", 0, 0.4021, 0.6856], ["Se", "4a", 0, 0.4663, 0.4735]], "relaxed_in": "r²SCAN+rVV10", "starting_structure": "a calculated one from the Open Quantum Materials Database"}, "values": {"band_gap_eV": 0.92, "gap_type": "indirect", "valence_top_at": "zone-boundary point k = (0, 1, 0)", "conduction_bottom_at": "Γ", "least_direct_gap_eV": 0.99, "least_direct_gap_at": "zone-boundary point k = (0, 1, 0)", "band_gap_with_spin_orbit_eV": 0.82, "least_direct_gap_with_spin_orbit_eV": 0.9}, "ground_state": {"method": "r²SCAN+rVV10", "program": "dft", "energy_above_hull_meV_per_atom": 37, "band_gap_eV": 0.64, "band_gap_with_spin_orbit_eV": 0.56, "magnetic_order": "none"}, "run_times": {"this_property": ["HSE06 single point with band energies, 2 runs (12 atoms): 22 s (10 k-points, bands at 1 k-point) and 59 s (81 k-points, bands at 5 k-points) on 16 vCPUs (AMD EPYC).", "HSE06+SOC single point with band energies (12 atoms, 10 k-points, bands at 1 k-point): 51 s on 32 vCPUs (AMD EPYC).", "Together these used 49 vCPU-minutes."]}}